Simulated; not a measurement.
{"formula": "K3NaZn2F9", "space_group": "P-3m1", "property": "magnetocrystalline anisotropy and orbital moments", "method": {"name": "r²SCAN with spin–orbit coupling, by second variation with a local stand-in for r²SCAN's exchange–correlation kernel in the spins' response", "program": "dft", "known_error": "On 20 ferromagnetic metals in our tests, given their measured structures and orders, it had the measured easy direction for 15 and the anisotropy constant within a factor of two for 10, but another order can reverse its sign."}, "notes": ["These values belong to the calculated collinear order, which may well not be the real one, and another order would have others.", "The finest k-mesh has 1,944 points, with 118 empty bands and a smearing of 0.1 eV.", "An element's sites are numbered as they come in the structure.", "The remaining notes are on the crystal's structure and ground state.", "Without a U, r²SCAN can turn an insulating oxide or halide with moments into a metal.", "r²SCAN can give a metal moments that are too large, or that the real one lacks, and can choose the wrong order."], "caution": "The crystal's structure or ground state is in some doubt; see the notes after the results.", "values": {"anisotropy_constant_MJ_per_m3": null}, "structure": {"cell": {"a": 5.758, "c": 7.127}, "sites": [["K", "1a", 0, 0, 0], ["K", "2d", "1/3", "2/3", 0.3465], ["Na", "1b", 0, 0, 0.5], ["Zn", "2d", "1/3", "2/3", 0.8393], ["F", "3e", 0.5, 0, 0], ["F", "6i", 0.1741, 0.8259, 0.6863]], "relaxed_in": "r²SCAN", "starting_structure": "a calculated one from the Alexandria database"}, "ground_state": {"method": "r²SCAN", "program": "dft", "energy_above_hull_meV_per_atom": 3, "magnetic_order": "ferromagnetic", "kind_of_order_is_decided_in_this_method": false}, "notes_on_the_results": {"notes": ["None of the figures below is given as a value, since it is an oxide or a halide that comes out as a metal, which is often false and then spoils the anisotropy.", "Spin–orbit coupling is added to the collinear state by second variation. In r²SCAN the spin moments within atomic spheres are Zn 0.17, F1 0.09, F2 0.07 μB. The net spin moment gives μ₀M = 0.06 T.", "The easy axis comes out as c. Spins at right angles to it, along a, cost 0.0004 meV per magnetic atom more, so K = 0.0006 MJ/m³, to within about 0.0001 from the k-points and their smearing.", "Orbital moments within atomic spheres, in second variation, with the spins along c and then along a, and positive where parallel to the atom's spin: Zn 0.014 and 0.014 μB.", "The remaining notes are on the crystal's structure and ground state.", "The magnetic order is undecided, since the lowest states are too close to rank with confidence.", "The Zn ions lie on a symmetry axis and, by a rough count from the net moment, may have their d level partly filled, and no run started from a Jahn–Teller distortion that alternates from ion to ion. So r²SCAN could have missed a gap that needs such a distortion, or an order of the orbitals or charges.", "The ground state's Fermi level lies about 0.2 eV below a gap of about 6.0 eV, with 1 hole between them for every 15 atoms."]}, "run_times": {"this_property": ["r²SCAN single point with force-theorem magnetic anisotropy, 2 runs (15 atoms, 243 k-points, spin-polarised): 42 s and 90 s (1,944-point k-mesh for the non-self-consistent bands) on 16 vCPUs (Intel Xeon).", "pymatgen, Ewald sums of magnetic dipoles: 1 s on 4 vCPUs (AMD EPYC).", "Together these used 35 vCPU-minutes."]}}